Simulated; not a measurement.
{"series": "the step H in the O vacancy → the vacancy + H on a nearby anion, in a cell of charge +1, at the O vacancy of amorphous HfO₂ in a stack of amorphous HfO₂ on amorphous In₂O₃, by its depth at interface 1, amorphous In₂O₃ under amorphous HfO₂", "what_changes": "its depth, and with it the local bonds and strain, which differ from site to site", "about": "These values are gathered from the members' own records, and the series may have further members that aren't given here. A pair of members is compared in the methods that have both. The methods disagree on it if two put it in opposite orders, each by more than any stated margin, and it's otherwise too close to tell if one is within that margin. Signs are counted likewise. A percentage is null where the mean size is within the margin. Agreement between methods doesn't show that they're right.", "quantities": [{"quantity": "the barrier from the start, in eV", "methods_and_checks": ["Plane-wave PAW DFT, with waves that fade out about a cutoff of 510 eV and end at 561, the one k-point (¼, ¼, ¼) and 0.01 eV of Gaussian smearing. A learned potential proposed each route, and r²SCAN and HSE06 each relaxed its ends and its elastic band, unless a member's note says otherwise. The other hybrids are single points on HSE06's path, and the other functionals on r²SCAN's. Each member has its own lowest route, so the partner atoms can differ, as well as what the series changes. A route has a start and an end. Each is this route's own local minimum, with the reactants or the products side by side, and their lowest form can lie well under it. Against 10 measured activation energies of H₂'s reaction with dangling bonds and of the H's loss, with zero-point terms, HSE06 was 0.35 eV off on average (16% of their size). That missed our marks, but beat predicting no change between like cases. The others' mean misses were: HISS 0.36 eV (17%), r²SCAN 0.39 eV (18%). At the Si and Ge of a channel, its barriers counted from H₂ in the gas were on average 0.33 eV too low (21%), and its energies to free an H atom 0.48 eV too high (18%). Some of the measured barriers count from H₂ dissolved in the oxide, which could move that first error by 0.1 eV (6%) either way. Those are all in Si, SiGe, SiC or SiO₂, and no other material's, passivant's or step's energy was checked."], "members": [{"member": "at a depth of 0.0 Å (O113, which was bonded to three Hf and one In)", "note": "In HSE06 O89 has left its own site at the end, and lies 0.2 Å from the vacancy's. So the vacancy has moved, and the energies that use the end include that move. In HSE06 the program warned that an end may lie above its minimum, which would make the barrier from it too low. In HSE06 and r²SCAN an atom over 5 Å away moves by over 0.4 Å between the ends, so the energies may include a change in the stack itself. In HSE06 the path passes a well of at least 0.32 eV, so it is more than one step, and only one of its tops was climbed. In r²SCAN the path passes a well of at least 0.49 eV, so it is more than one step, and only one of its tops was climbed. The two paths differ in whether In1–O225 and In24–O174 change, so some of the functionals' spread may come from that.", "HSE06": 2.12, "HISS": 2.35, "r²SCAN": 2.12}, {"member": "at a depth of 1.0 Å (O68, which was bonded to three Hf and one In)", "HSE06": 1.59, "HISS": 1.8, "r²SCAN": 1.56}, {"member": "at a depth of 2.0 Å (O224, which was bonded to three Hf and one In)", "note": "In r²SCAN another route's end, with the products placed otherwise, lies 0.51 eV under this one's, so the barrier from there is that much higher.", "HSE06": 1.54, "HISS": 1.74, "r²SCAN": 1.54}, {"member": "at a depth of 5.4 Å (O219, which was bonded to two Hf)", "note": "In HSE06 the program warned that an end may lie above its minimum, which would make the barrier from it too low. In r²SCAN another route's end, with the products placed otherwise, lies 1.55 eV under this one's, so the barrier from there is that much higher.", "HSE06": 2.34, "HISS": 2.53, "r²SCAN": 2.39}], "agreement": {"margin": 0.05, "all methods": {"on_each_member's_sign": {"agree": 4, "disagree": 0}, "on_each_pair's_order": {"agree": 5, "disagree": 0, "too_close_to_tell": 1}}, "HISS against HSE06": {"on_each_member's_sign": {"agree": 4, "disagree": 0}, "on_each_pair's_order": {"agree": 5, "disagree": 0, "too_close_to_tell": 1}, "mean_difference": 0.207, "mean_absolute_difference_as_percent_of_the_mean_size": 10.9, "mean_absolute_difference_in_changes_between_members_as_percent_of_their_mean_size": 4.4}, "r²SCAN against HSE06": {"on_each_member's_sign": {"agree": 4, "disagree": 0}, "on_each_pair's_order": {"agree": 5, "disagree": 0, "too_close_to_tell": 1}, "mean_difference": 0.005, "mean_absolute_difference_as_percent_of_the_mean_size": 1.1, "mean_absolute_difference_in_changes_between_members_as_percent_of_their_mean_size": 8.2}}}, {"quantity": "the reverse barrier, in eV", "methods_and_checks": ["Plane-wave PAW DFT, with waves that fade out about a cutoff of 510 eV and end at 561, the one k-point (¼, ¼, ¼) and 0.01 eV of Gaussian smearing. A learned potential proposed each route, and r²SCAN and HSE06 each relaxed its ends and its elastic band, unless a member's note says otherwise. The other hybrids are single points on HSE06's path, and the other functionals on r²SCAN's. Each member has its own lowest route, so the partner atoms can differ, as well as what the series changes. A route has a start and an end. Each is this route's own local minimum, with the reactants or the products side by side, and their lowest form can lie well under it. Against 10 measured activation energies of H₂'s reaction with dangling bonds and of the H's loss, with zero-point terms, HSE06 was 0.35 eV off on average (16% of their size). That missed our marks, but beat predicting no change between like cases. The others' mean misses were: HISS 0.36 eV (17%), r²SCAN 0.39 eV (18%). At the Si and Ge of a channel, its barriers counted from H₂ in the gas were on average 0.33 eV too low (21%), and its energies to free an H atom 0.48 eV too high (18%). Some of the measured barriers count from H₂ dissolved in the oxide, which could move that first error by 0.1 eV (6%) either way. Those are all in Si, SiGe, SiC or SiO₂, and no other material's, passivant's or step's energy was checked."], "members": [{"member": "at a depth of 1.0 Å (O68, which was bonded to three Hf and one In)", "HSE06": 1.71, "HISS": 1.89, "r²SCAN": 1.53}, {"member": "at a depth of 2.0 Å (O224, which was bonded to three Hf and one In)", "note": "In r²SCAN another route's end, with the products placed otherwise, lies 0.51 eV under this one's, so the barrier from there is that much higher.", "HSE06": 1.01, "HISS": 1.14, "r²SCAN": 0.88}, {"member": "at a depth of 5.4 Å (O219, which was bonded to two Hf)", "note": "In HSE06 the program warned that an end may lie above its minimum, which would make the barrier from it too low. In r²SCAN another route's end, with the products placed otherwise, lies 1.55 eV under this one's, so the barrier from there is that much higher.", "HSE06": 0.42, "HISS": 0.5, "r²SCAN": 0.34}], "agreement": {"margin": 0.05, "all methods": {"on_each_member's_sign": {"agree": 3, "disagree": 0}, "on_each_pair's_order": {"agree": 3, "disagree": 0}}, "HISS against HSE06": {"on_each_member's_sign": {"agree": 3, "disagree": 0}, "on_each_pair's_order": {"agree": 3, "disagree": 0}, "mean_difference": 0.13, "mean_absolute_difference_as_percent_of_the_mean_size": 12.4, "mean_absolute_difference_in_changes_between_members_as_percent_of_their_mean_size": 7.8}, "r²SCAN against HSE06": {"on_each_member's_sign": {"agree": 3, "disagree": 0}, "on_each_pair's_order": {"agree": 3, "disagree": 0}, "mean_difference": -0.13, "mean_absolute_difference_as_percent_of_the_mean_size": 12.4, "mean_absolute_difference_in_changes_between_members_as_percent_of_their_mean_size": 7.8}}}, {"quantity": "the reaction energy, in eV", "methods_and_checks": ["Plane-wave PAW DFT, with waves that fade out about a cutoff of 510 eV and end at 561, the one k-point (¼, ¼, ¼) and 0.01 eV of Gaussian smearing. A learned potential proposed each route, and r²SCAN and HSE06 each relaxed its ends and its elastic band, unless a member's note says otherwise. The other hybrids are single points on HSE06's path, and the other functionals on r²SCAN's. Each member has its own lowest route, so the partner atoms can differ, as well as what the series changes. A route has a start and an end. Each is this route's own local minimum, with the reactants or the products side by side, and their lowest form can lie well under it. Against 10 measured activation energies of H₂'s reaction with dangling bonds and of the H's loss, with zero-point terms, HSE06 was 0.35 eV off on average (16% of their size). That missed our marks, but beat predicting no change between like cases. The others' mean misses were: HISS 0.36 eV (17%), r²SCAN 0.39 eV (18%). At the Si and Ge of a channel, its barriers counted from H₂ in the gas were on average 0.33 eV too low (21%), and its energies to free an H atom 0.48 eV too high (18%). Some of the measured barriers count from H₂ dissolved in the oxide, which could move that first error by 0.1 eV (6%) either way. Those are all in Si, SiGe, SiC or SiO₂, and no other material's, passivant's or step's energy was checked."], "members": [{"member": "at a depth of 1.0 Å (O68, which was bonded to three Hf and one In)", "HSE06": -0.13, "HISS": -0.08, "r²SCAN": 0.03}, {"member": "at a depth of 2.0 Å (O224, which was bonded to three Hf and one In)", "note": "In r²SCAN another route's end, with the products placed otherwise, lies 0.51 eV under this one's, so the barrier from there is that much higher.", "HSE06": 0.54, "HISS": 0.6, "r²SCAN": 0.67}, {"member": "at a depth of 5.4 Å (O219, which was bonded to two Hf)", "note": "In HSE06 the program warned that an end may lie above its minimum, which would make the barrier from it too low. In r²SCAN another route's end, with the products placed otherwise, lies 1.55 eV under this one's, so the barrier from there is that much higher.", "HSE06": 1.92, "HISS": 2.03, "r²SCAN": 2.05}], "agreement": {"margin": 0.05, "all methods": {"on_each_member's_sign": {"agree": 2, "disagree": 0, "too_close_to_tell": 1}, "on_each_pair's_order": {"agree": 3, "disagree": 0}}, "HISS against HSE06": {"on_each_member's_sign": {"agree": 3, "disagree": 0}, "on_each_pair's_order": {"agree": 3, "disagree": 0}, "mean_difference": 0.0733, "mean_absolute_difference_as_percent_of_the_mean_size": 8.5, "mean_absolute_difference_in_changes_between_members_as_percent_of_their_mean_size": 2.9}, "r²SCAN against HSE06": {"on_each_member's_sign": {"agree": 2, "disagree": 0, "too_close_to_tell": 1}, "on_each_pair's_order": {"agree": 3, "disagree": 0}, "mean_difference": 0.14, "mean_absolute_difference_as_percent_of_the_mean_size": 16.2, "mean_absolute_difference_in_changes_between_members_as_percent_of_their_mean_size": 1.5}}}]}